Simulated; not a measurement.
{"formula": "Rb2TlSbO4", "space_group": "I-4", "property": "spin–orbit splittings at the band edges", "method": {"name": "r²SCAN with spin–orbit coupling", "program": "dft", "known_error": "In our tests on 11 semiconductors with no atom heavier than tellurium, r²SCAN's split-off energies were typically 5% under the measured ones (in Carrier and Wei, arXiv:cond-mat/0403409), while its gaps are usually too narrow, and its spin splittings have had only one test against measurement (Sakano et al., arXiv:1205.3005)."}, "notes": ["The bands, and so the gap, were made self-consistent with spin–orbit coupling, with no atom moved.", "Coordinates of k are in the reciprocal axes of the conventional cell.", "The remaining notes are on the crystal's structure and ground state.", "The gap in r²SCAN is typically 20 to 30% too narrow, by our tests.", "With spin–orbit coupling a gap in r²SCAN is usually too narrow, so it needn't be nearer the real one than the gap without."], "structure": {"cell": {"a": 6.805, "c": 7.738}, "sites": [["Rb", "2a", 0, 0, 0], ["Rb", "2c", 0, 0.5, 0.25], ["Tl", "2b", 0, 0, 0.5], ["Sb", "2d", 0, 0.5, 0.75], ["O", "8g", 0.1545, 0.3312, 0.6113]], "relaxed_in": "r²SCAN", "starting_structure": "a calculated one from the Alexandria database"}, "values": {"r²SCAN_gap_without_the_coupling_eV": 3.02, "r²SCAN_gap_with_the_coupling_eV": 2.89, "valence_top_at": "zone-boundary point k = (0, 0, 1)", "conduction_bottom_at": "zone-boundary point k = (0.5, 0.5, 0.5)", "valence_spin_splitting_meV": 0, "valence_spin_splitting_coefficient_α_eV_Å": "under 0.05", "conduction_spin_splitting_meV": 310}, "ground_state": {"method": "r²SCAN", "program": "dft", "energy_above_hull_meV_per_atom": 79, "magnetic_order": "none"}, "notes_on_the_results": {"notes": ["Without the coupling, neither edge is a threefold level that lies clear of the other bands, so no split-off energy is given.", "Spins at the valence edge: the band's two branches lie within 1 meV of each other. Near the zone-boundary point k = (0, 0, 1) they have no splitting that is linear in k, or one with a coefficient under 0.05 eV Å. The fit gives about 0.022, which is too small to be resolved here.", "Spins at the conduction edge: the band's two branches lie 310 meV apart, with their spins along [0 0 1]. The edge is a valley away from the k-points at which time reversal makes them meet, so it has no linear coefficient. Of such points the band comes nearest to the edge at the zone-boundary point k = (0.5, 0, 0.5), 72 meV higher, near which its branches part by 2αk, with α of 0.52 eV Å roughly along [2 −3 −3], 0.34 roughly along [1 3 −2], and next to nothing at right angles to both."]}, "run_times": {"this_property": ["r²SCAN+SOC single point with band energies (8 atoms, 4×4×4 k-mesh, with a search for the band edges over many further k-points): 32 s on 16 vCPUs (Intel Xeon)."]}}